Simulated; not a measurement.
{"formula": "BaGd2ZnO5", "space_group": "Pnma", "property": "the electronic and static permittivities, Born charges and optical vibrations at Γ", "method": {"name": "the dielectric response, starting from the crystal as relaxed in r²SCAN+D4", "program": "our DFT code", "run_in": "r²SCAN+D4, with HSE06's ε∞", "by_quantity": ["birefringence: HSE06, on the structure from r²SCAN+D4, of the electrons alone, at long wavelengths; in size", "electronic permittivity: HSE06, on the structure from r²SCAN+D4", "refractive index: HSE06, on the structure from r²SCAN+D4, of the electrons alone, at long wavelengths"], "in_general": "Perturbation theory gives the electronic permittivity and, except in most magnets, the Born charges. Where it can't take the ground state's functional, another stands in. Harmonic vibrations give the ions' part. Against measurements, r²SCAN's electronic permittivity was typically 5% off (HSE06's 2%), at worst 31% high or 66% low, and the top frequency 3%. Across 120 crystals, r²SCAN's static permittivity was typically 4% off below 20, and 21% above. Our DFT code gives the electrons' response and force constants. A repeat uses VASP. Our own scripts take slopes where runs give only forces or Berry phases, impose symmetry and sum rules, find the modes, and apply Gonze and Lee's formulas."}, "caution": "Some of these results are doubtful; see the notes after them.", "structure": {"cell": {"a": 12.437, "b": 5.755, "c": 7.129}, "sites": [["Ba", "4c", 0.0996, 0.25, 0.0766], ["Gd", "4c", 0.2074, 0.25, 0.6193], ["Gd", "4c", 0.4254, 0.25, 0.8989], ["Zn", "4c", 0.3496, 0.25, 0.3088], ["O", "4c", 0.4006, 0.25, 0.5701], ["O", "8d", 0.0652, 0.505, 0.6686], ["O", "8d", 0.2248, 0.0036, 0.3554]], "relaxed_in": "r²SCAN+D4", "starting_structure": "a measured one from the Crystallography Open Database"}, "values": {"electronic_permittivity": "4.11 (in HSE06, on the structure from r²SCAN+D4)", "static_permittivity": 20.7, "refractive_index": "2.028 (in HSE06, on the structure from r²SCAN+D4)", "birefringence": "0.022 (in HSE06, on the structure from r²SCAN+D4)", "lowest_optical_vibration_at_Γ_in_cm⁻¹": "52 (in r²SCAN+D4)", "highest_vibration_at_Γ_without_the_longitudinal_shift_in_cm⁻¹": "594 (in r²SCAN+D4)", "highest_vibration_at_Γ_with_the_longitudinal_shift_in_cm⁻¹": 599}, "notes_on_the_results": {"notes": ["Our DFT code calculated the vibrations at Γ and the Born charges in r²SCAN+D4, from the forces and the Berry phases with atoms moved, for the relaxed crystal, in its magnetic order. Perturbation theory here doesn't take that functional with spin, so the electronic permittivity is HSE06's, on the same structure. The field's k-mesh was a little too coarse. So the response is corrected by half of the change that PBEsol shows from that mesh to a converged one, since HSE06's electronic permittivity changed by about that share in our tests. Uncorrected, its mean is 4.07. In our tests HSE06's electronic permittivity was 5% below the measured one in MnO, and 7 to 25% below PBEsol+U's in four oxides.", "Electronic permittivity ε∞, with the ions held: 4.16 along a, 4.10 along b and 4.07 along c, with a mean of 4.11. Well below the gap and above the vibrations, the mean gives a refractive index of 2.028, and the birefringence is 0.022.", "Born charges in e, as means over directions, with their range over an element's sites: Ba +2.79, Gd +3.83 to +3.91, Zn +2.12, O −2.57 to −2.50.", "Static permittivity, with the ions free and the cell held: 19.5 along a, 23.4 along b and 19.3 along c, with a mean of 20.7. Of the 16.6 that the ions add to the mean, 2.23 comes from the vibration at 290 cm⁻¹ (kinetic energy 79% O and 14% Zn), 2.04 from that at 209 cm⁻¹ (91% O) and 1.88 from that at 87 cm⁻¹ (44% Ba, 43% O and 12% Gd). The lowest vibration that adds 0.1 or more is at 69 cm⁻¹ (74% Ba and 22% Gd), and adds 0.26. The polar vibrations' mean frequency, weighted by what each adds and taken over inverse squares, is 146 cm⁻¹.", "Optical vibrations at Γ, without the longitudinal shift, run from 52 to 594 cm⁻¹, and number 105. The lowest one's kinetic energy is 51% Gd, 23% O and 19% Ba, and the highest one's 99% O. With the field that a long polar wave brings, the highest frequency in any direction is 599 cm⁻¹, and that vibration's kinetic energy is 92% O.", "For comparison, the crystal was relaxed again and calculated wholly in PBEsol, without dispersion forces. Its volume there is 1.5% smaller. That gives a mean electronic permittivity of 4.92 and a static one of 23.7, with the lowest vibration at 51 cm⁻¹."], "on_the_method": {"caveats": ["Our DFT code calculated the vibrations at Γ and the Born charges in r²SCAN+D4, from the forces and the Berry phases with atoms moved, for the relaxed crystal, in its magnetic order. Perturbation theory here doesn't take that functional with spin, so the electronic permittivity is HSE06's, on the same structure. The field's k-mesh was a little too coarse. So the response is corrected by half of the change that PBEsol shows from that mesh to a converged one, since HSE06's electronic permittivity changed by about that share in our tests. Uncorrected, its mean is 4.07. In our tests HSE06's electronic permittivity was 5% below the measured one in MnO, and 7 to 25% below PBEsol+U's in four oxides."]}}, "run_times": {"this_calculation": ["Our DFT code, r²SCAN+D4 finite-difference Γ-point phonons with their ground state (36 atoms, 16 k-points, spin-polarised): 38 min on 16 vCPUs (AMD EPYC).", "Our DFT code, r²SCAN+D4 single point with Berry-phase polarisation, 33 runs (36 atoms, 32 k-points, spin-polarised): 2.1 to 11 min each on 16 vCPUs, summing to 2.4 h.", "Our DFT code, HSE06 single point (36 atoms, 6 k-points, spin-polarised): 93 s on 16 vCPUs (Intel Xeon).", "Our DFT code, HSE06 DFPT permittivity and Born charges with their ground state (36 atoms, 6 k-points, spin-polarised): 32 min on 32 vCPUs (AMD EPYC).", "Our DFT code, PBEsol single point (36 atoms, 16 k-points, spin-polarised): 36 s on 4 vCPUs (AMD EPYC).", "Our DFT code, PBEsol single point, 2 runs (36 atoms, 80 k-points, spin-polarised): 34 to 48 s each on 16 vCPUs.", "Our DFT code, PBEsol single point with band energies, 8 runs (36 atoms, 80 k-points, spin-polarised): from 50 s (bands at 6 k-points) to 2.4 min (bands at 12 k-points) on 16 vCPUs, summing to 12 min.", "Our DFT code, PBEsol DFPT permittivity and Born charges with their ground state, 2 runs (36 atoms, spin-polarised): 6.2 min (6 k-points) and 12 min (36 k-points, 144-point k-mesh for the field's response in a reduced basis) on 16 vCPUs.", "Our DFT code, PBEsol relaxation (36 atoms, 16 k-points, spin-polarised, 6 steps): 23 s on 16 vCPUs (AMD EPYC).", "Our DFT code, PBEsol DFPT Γ-point phonons, permittivity and Born charges with their ground state (36 atoms, 36 k-points, 144-point k-mesh for the field's response in a reduced basis, spin-polarised): 2.3 h on 16 vCPUs (AMD EPYC).", "Together these used 110 vCPU-hours."]}}